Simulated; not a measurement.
{"formula": "NiFeSe4", "space_group": "P2_1/c", "property": "refractive index and optical absorption", "method": {"name": "r²SCAN by independent particles, moved to HSE06's gap, without excitons, local fields, phonons or spin–orbit coupling", "program": "dft"}, "notes": ["HSE06 can open a false gap in a magnetic chalcogenide, pnictide or intermetallic compound of V, Cr, Fe, Co or Ni that is really a metal, or make a real gap far too wide: in one of our tests three times the measured one.", "The onsets share the error of HSE06's gap. In our tests on 44 magnetic insulators of 3d metals, HSE06 missed the measured gap, mostly an edge of absorption, by 0.7 eV on average, and was usually too wide.", "The remaining notes are on the crystal's structure and ground state.", "r²SCAN's large moments can open a gap in a chalcogenide or pnictide of Fe, Co or Ni that is really a metal, as FeSe is, though a real gap may also be over twice as wide.", "r²SCAN can choose the wrong magnetic order, or give one to a crystal that really has none."], "caution": "Some of these results are doubtful; see the notes after them.", "structure": {"cell": {"a": 5.92, "b": 5.901, "c": 5.89, "beta": 90.31}, "sites": [["Ni", "2a", 0, 0, 0], ["Fe", "2d", 0.5, 0, 0.5], ["Se", "4e", 0.1261, 0.1128, 0.3874], ["Se", "4e", 0.391, 0.6248, 0.3744]], "relaxed_in": "r²SCAN", "starting_structure": "a calculated one from the Alexandria database"}, "values": {"refractive_index_at_long_wavelengths": 3.73, "electronic_permittivity": 13.9, "refractive_index_at_589_nm": 4.9, "refractive_index_at_589_nm_by_polarisation": {"at 44° from a": 4.76, "along b": 4.95, "at 44° from c": 5.0}, "birefringence_at_long_wavelengths": 0.032, "birefringence_at_589_nm": 0.237, "abbe_number": null, "onset_of_direct_absorption_at_1_per_μm_eV": 1.83, "onset_above_band_gap_eV": 0.28, "onset_of_direct_absorption_at_10_per_μm_eV": 2.05, "direct_absorption_at_589_nm_per_μm": 13, "efficiency_of_an_ideal_solar_cell_0.5_μm_thick_by_direct_absorption_percent": 21.6}, "ground_state": {"method": "r²SCAN", "program": "dft", "energy_above_hull_meV_per_atom": 20, "magnetic_order": "antiferromagnetic"}, "notes_on_the_results": {"notes": ["The shift to HSE06's gap, of 1.04 eV, is probably set by d or f levels. It would then be false for the other transitions, and this spectrum far from the real one.", "Every transition is moved up by 1.04 eV, which makes the least direct gap 1.78 eV, as in HSE06. The band gap in HSE06 is 1.55 eV, and without phonons nothing is absorbed between the two.", "The transition across r²SCAN's least direct gap, at Γ, is weak: its Kane energy 2|p|²/m is 0.24 eV, as a mean over polarisations. The first transition at that point whose mean Kane energy is 1 eV or more lies 2.64 eV higher.", "The polarisations' onsets lie close together: their spread, from where one reaches 1 per μm to where all do, is 0.03 eV.", "Up to 9 eV, the mean ε₂, smoothed by 0.1 eV, has a peak of 18 at 2.9 eV.", "Light of 589 nm lies above the direct gap, so the index there is the real part of a complex one, which we haven't tested and which can change fast with the wavelength. The mean index doesn't rise from 656 nm to 486, where it is 4.64 and 4.61, so it has no Abbe number.", "Sunlight (AM1.5G) offers 27.1 mA/cm² above the band gap of 1.55 eV, of which a film 500 nm thick on a mirror, with no reflection at its front, absorbs 18.9 by direct transitions. With only the radiative loss of a perfect absorber with that gap, a film's efficiency would be 21.6%. That is as uncertain as the absorption near the edge.", "The shift exceeds the gap that it corrects, so the strength of the absorption near the edge is uncertain. Where that absorption is strong, the index is uncertain too, even at long wavelengths. In a magnet one shift for all transitions is crude, and those within an ion's own shell, which colour many such crystals, are missing.", "If this gap lies between the filled and the empty d levels of Fe, HSE06 may overstate it, since in pyrite it sets such levels over 1 eV farther apart than GW does (Zhang and Jiang, 2021, Front. Chem. 9, 747972). The onsets would then be too high, and the index too low."], "on_the_method": {"known_error": "In our test on pyrite, in which so large a shift was set by d levels, this method put the edge of absorption over 1 eV too high."}}, "run_times": {"this_property": ["HSE06 single point with band energies (12 atoms, 36 k-points, bands at 12 k-points, spin-polarised): 1.8 min on 16 vCPUs (AMD EPYC).", "r²SCAN single point with independent-particle optics, 2 runs (12 atoms, 200 k-points, spin-polarised): 1.9 min (1 k-point for the optics, 37 empty bands) and 27 min (62 empty bands, k·p interpolation between the k-points) on 16 vCPUs (AMD EPYC).", "Together these used 8.2 vCPU-hours."]}}